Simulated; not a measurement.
{"formula": "Sr3Al2SbO9", "space_group": "P-3m1", "property": "altermagnetism and spin splitting", "method": {"name": "r²SCAN", "program": "dft", "known_error": "Its classing of a given order agreed with a second analysis for all 137 antiferromagnets in our tests, so it is as sure as the calculated order and structure."}, "notes": ["These values belong to the calculated collinear order, which may well not be the real one, and another order would have others.", "The values leave out spin–orbit coupling.", "The remaining notes are on the crystal's structure and ground state.", "r²SCAN can give a metal moments that are too large, or that the real one lacks, and can choose the wrong order."], "caution": "The crystal's structure or ground state is in some doubt; see the notes after the results.", "values": {"is_altermagnet": false, "largest_spin_moment_within_a_sphere_μB": 0.22}, "structure": {"cell": {"a": 5.449, "c": 6.714}, "sites": [["Sr", "1a", 0, 0, 0], ["Sr", "2d", "1/3", "2/3", 0.3251], ["Al", "2d", "1/3", "2/3", 0.84], ["Sb", "1b", 0, 0, 0.5], ["O", "3e", 0.5, 0, 0], ["O", "6i", 0.1693, 0.8307, 0.6702]], "relaxed_in": "r²SCAN", "starting_structure": "a calculated one from the Alexandria database"}, "ground_state": {"method": "r²SCAN", "program": "dft", "energy_above_hull_meV_per_atom": 37, "magnetic_order": "antiferromagnetic", "kind_of_order_is_decided_in_this_method": false}, "notes_on_the_results": {"notes": ["In the calculated order, spins are parallel out to 5.45 Å, and opposed in all of the O1–O1 pairs at 6.71 Å and in none at 7.21 Å. An element's sites are numbered as they come in the structure. The real crystal's pattern can be another.", "It isn't an altermagnet, since a translation takes one spin's atoms to the other's, which makes the two spins' bands the same at every k-point. None of the orders that were searched is one.", "The remaining notes are on the crystal's structure and ground state.", "The magnetic order is undecided, since the lowest states are too close to rank with confidence.", "The ground state's Fermi level lies about 0.3 eV below a gap of about 3.6 eV, with 2 holes between them for every 30 atoms. The crystal's carriers and moments are those of holes in its anions' p bands. A functional without exact exchange spreads such holes too far, and so can a hybrid on the same symmetric structure. A real crystal would probably trap them, on single anions or in bonds between two, and not be a magnetic metal."]}}